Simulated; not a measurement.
{"formula": "Zr5TaFe4", "space_group": "P4/mmm", "property": "relaxed structure and formation energy", "method": {"name": "r²SCAN", "program": "dft", "known_error": "On magnetic metals in our tests, it missed measured formation enthalpies by 0.08 eV per atom and volumes by 2% on average. Its competing phases and elements may have used any of our builds. Put on one zero, their energies agreed within 0.13 meV per atom in nine of ten, but about one magnetic run in fifty ended in another state."}, "notes": ["A learned potential took the relaxation's first steps, and DFT finished it. No distortion of lower symmetry was looked for, except any that an order of spins or orbitals brings, so the crystal may be unstable against one.", "The values with spin–orbit coupling rest on a further run, with no atom moved and the spins started along c. All the others leave it out.", "The hull is built from a list of measured and predicted phases of these elements, in the same method. Most of those were relaxed by a learned potential and then loosely by DFT, which in a few left the potential's cell as it was.", "In our tests the cohesive energies of 22 transition metals missed by 0.4 eV per atom on average, and a compound carries its elements' errors in proportion.", "The states at the Fermi level are averaged over about 0.1 eV.", "A label such as Zr1 counts that element's sites, in the structure's order.", "The formation energy is relative to ω-Zr (lower in r²SCAN than its usual form), bcc Ta and ferromagnetic bcc Fe.", "Our list of phases has no other structure of this formula, so none was compared.", "r²SCAN puts the magnetic metals Cr, Fe and Co too low in energy beside many of their compounds, so one that has been made can seem unstable, most of all where that element is among its competing phases. In our tests, the formation energies of CoSb, Co₂P, Zr₂Co, HfCo₂, FeGe, FeSi and Cr₃Si lay about 0.1 to 0.2 eV per atom above measured ones, but those of Pt's alloys with Cr or Fe (CrPt₃, FePt, FePt₃ and Fe₃Pt) lay about as far below.", "r²SCAN can give a metal moments that are too large, or that the real one lacks, and can choose the wrong order."], "values": {"formation_energy_eV_per_atom": 0.016, "energy_above_hull_meV_per_atom": 136, "cohesive_energy_eV_per_atom": 5.49, "band_gap_eV": 0.0, "states_at_fermi_level_per_eV_per_atom": 0.68, "unenhanced_sommerfeld_coefficient_mJ_per_K2_per_mol_of_atoms": 1.59, "density_g_per_cm3": 8.37, "volume_Å3_per_atom": 17.08, "magnetic_order": "antiferromagnetic", "kind_of_order_is_decided_in_this_method": true, "net_moment_μB_per_formula_unit": 0.0, "formation_energy_with_spin_orbit_eV_per_atom": 0.013, "band_gap_with_spin_orbit_eV": 0.0, "states_at_fermi_level_with_spin_orbit_per_eV_per_atom": 0.67, "dimensions_of_bonding": 3, "is_polar": false, "nearest_neighbours_Å": {"Zr–Fe": 2.75, "Zr–Ta": 3.02}, "neighbours": {"Zr1": "8 Fe at 2.76 Å and 6 Zr (2 at 3.15 and 4 at 3.21 Å)", "Zr2": "8 Fe (4 at 2.76 and 4 at 2.77 Å) and 6 Zr (2 at 3.15 and 4 at 3.21 Å)", "Zr3": "4 Fe at 2.75 Å, 4 Ta at 3.02 Å and 5 Zr (1 at 3.15 and 4 at 3.21 Å)", "Ta": "8 Zr at 3.02 Å and 4 Ta at 3.21 Å", "Fe1": "8 Zr at 2.76 Å and 6 Fe (2 at 3.16 and 4 at 3.21 Å)", "Fe2": "8 Zr (4 at 2.75 and 4 at 2.77 Å) and 5 Fe (1 at 3.16 and 4 at 3.21 Å)"}, "shortest_distances_of_other_pairs_Å": {"Ta–Fe": 3.55}, "lowest_mixture_of_other_formulas": [{"formula": "ZrFe2", "space_group": "Fd-3m", "share_of_atoms": 0.6, "formation_energy_eV_per_atom": -0.199, "structure_is_from": "the Materials Project"}, {"formula": "Zr", "share_of_atoms": 0.3}, {"formula": "Ta", "space_group": "P-42_1m", "share_of_atoms": 0.1, "formation_energy_eV_per_atom": -0.01, "lies_below_the_elements_reference": true, "structure_is_from": "the Materials Project"}], "energy_above_that_mixture_meV_per_atom": 136}, "structure": {"cell": {"a": 3.209, "c": 16.589}, "sites": [["Zr", "1a", 0, 0, 0], ["Zr", "2g", 0, 0, 0.1898], ["Zr", "2g", 0, 0, 0.3799], ["Ta", "1d", 0.5, 0.5, 0.5], ["Fe", "2h", 0.5, 0.5, 0.0952], ["Fe", "2h", 0.5, 0.5, 0.2859]], "relaxed_in": "r²SCAN", "before_relaxation": {"source": "a guess, made by putting other elements into a known structure and scaling its cell", "space_group": "P4/mmm", "cell": {"a": 3.151, "c": 16.777}, "sites": [["Zr", "1a", 0, 0, 0], ["Zr", "2g", 0, 0, 0.1873], ["Zr", "2g", 0, 0, 0.3742], ["Ta", "1d", 0.5, 0.5, 0.5], ["Fe", "2h", 0.5, 0.5, 0.0936], ["Fe", "2h", 0.5, 0.5, 0.281]]}}, "run_times": {"relaxation_and_ground_state": ["The learned potential PET-OMat, first guess at the structure, which DFT may not use (10 atoms): 7 s on 4 vCPUs (AMD EPYC).", "r²SCAN single point, 4 runs (10 atoms, spin-polarised): from 26 s (50 k-points) to 69 s (288 k-points, light settings) on 4 vCPUs (AMD EPYC), summing to 3.4 min.", "r²SCAN relaxation, 6 runs (spin-polarised): from 20 s (10 atoms, 484 k-points, 4 steps) to 46 s (20 atoms, 128 k-points, 6 steps) on 16 vCPUs (AMD EPYC), summing to 2.8 min.", "r²SCAN single point, 17 runs (10 atoms): from 10 s (288 k-points, light settings) to 65 s (484 k-points, spin-polarised) on 4 vCPUs (AMD EPYC), summing to 9.1 min.", "r²SCAN single point, 25 runs (spin-polarised): from 12 s (20 atoms, 144 k-points, light settings) to 77 s (40 atoms, 108 k-points, light settings) on 16 vCPUs (AMD EPYC), summing to 10 min.", "r²SCAN single point with band energies (20 atoms, 242 k-points, bands at 113 k-points, spin-polarised): 74 s on 16 vCPUs (AMD EPYC).", "r²SCAN single point with density of states (20 atoms, 81 k-points, 648-point k-mesh for the density of states, spin-polarised): 24 s on 16 vCPUs (AMD EPYC).", "r²SCAN+SOC single point with density of states (20 atoms, 81 k-points, 648-point k-mesh for the density of states): 2.1 min on 16 vCPUs (AMD EPYC).", "Together these used 5.3 vCPU-hours."]}}